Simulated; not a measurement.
{"property": "adsorption energy", "adsorbate": "Pd(hfac)2", "adsorbate_name": "bis(hexafluoroacetylacetonato)palladium", "adsorbate_formula": "C10H2F12O4Pd", "surface": "bare Cu(111)", "series": ["Adsorption of compounds of Pd on bare Cu(111), changing the ligands"], "definition": "The energy of the slab with one adsorbate, less those of the relaxed clean slab and the free adsorbate, so that a negative one means binding. It has no zero-point, thermal or spin–orbit term.", "method": "Plane-wave PAW DFT, with a dipole correction and Gaussian smearing of 0.2 eV, extrapolated to none. r²SCAN+rVV10 relaxed the slabs at a cutoff of 570 eV with a shifted 2×2 mesh, and their energies are single points with a shifted 3×3 mesh. rev-vdW-DF2 and vdW-DF2 each relaxed the lowest structure and its references again, with no search of its own (so a looser form may be lower in it) and with the slab scaled to its own lattice, at 510 eV (570 for vdW-DF2). The free adsorbate is in a box, at Γ with 0.01 eV of smearing, relaxed from a conformer that the learned potential OrbMol chose. The DFT code's cutoffs are the middle of a smooth edge, and its single points have its search for lower electronic states. The slab's runs have no spin.", "slab": "The slab was cut from the bulk crystal, with 4 atomic layers. The lowest 2 are held at the bulk's places. Its pattern was then repeated in a wider cell. Its cell has 108 Cu, and one adsorbate on one side, which is 0.67 per nm².", "search": "The learned potential PET-MAD with D3 and another learned potential proposed poses from 240 starts and 64 further moves. DFT took a few steps in 10 trials, and went on to relax 4. The search was for the whole molecule, and didn't look for its reactions, whose products may lie much lower. Starts were put in contact, so a barrier may lie between the gas and a structure here.", "known_errors": "Against 16 measured energies of NH₃ and small organic molecules on Cu, Ag, Au and Pt, r²SCAN+rVV10 failed our check. It missed them by 0.22 eV on average (31% of their mean), always binding too strongly, and changes between like cases by 0.22 eV (42%). The other methods' errors in the energies were 11% in rev-vdW-DF2, 34% in vdW-DF2 and 55% in RPBE (4 cases). None of those adsorbates had F or Pd. Against the RPA on its own structures, on Cu, Ru, Mo and TiN, r²SCAN+rVV10 bound molecules more strongly by 0.42 eV on average (44%, in 38 cases), and atoms and radicals by 0.45 eV (12%, in 17). rev-vdW-DF2 did so by 21% and 13%. In 70 random cases, two searches that were at least as thorough as this one differed by over 0.05 eV in five (by up to 1.2 eV, or about 50%), and in a sixth only one of them found a minimum with the molecule whole. So a lower structure is missed in a few per cent or more. In 25 cases, 1.3 to 2 times the area moved the energy by 0.02 eV on average (1%), and 0.19 at most. On ten metallic faces two more held layers moved CO's and O's energies by 0.06 eV on average (2%), and by 0.13 at most.", "adsorption_energy_eV": {"r²SCAN+rVV10": -2.08, "rev-vdW-DF2": -1.27, "vdW-DF2": -0.87}, "agreement": "The 3 functionals agree on the sign. They span 1.21 eV, or 58% of r²SCAN+rVV10's value.", "log10_of_the_desorption_rate_per_s": {"about": "Only an estimate, which takes the binding energy for the barrier. Its prefactor of 1e16 per second is assumed, and could be off by two or three powers of ten. Each 0.1 eV of error in the energy is about another, and r²SCAN+rVV10 mostly binds too strongly, so the true rate is probably higher, and may lie outside the range. A reaction may come first.", "150 °C": {"r²SCAN+rVV10": -9, "range_over_the_functionals": [-9, 6]}, "300 °C": {"r²SCAN+rVV10": -2, "range_over_the_functionals": [-2, 8]}}, "in_r²SCAN+rVV10": {"geometry": {"about": "A bond here is a distance within 0.4 Å of the sum of two covalent radii, or 0.3 Å with H.", "binding": "3 of its C are each bonded to 1 Cu of the surface; 1 of its O is bonded to 2 Cu of the surface; its Pd is bonded to 1 Cu of the surface; 1 of its O is bonded to 1 Cu of the surface.", "bonds_to_the_surface": {"adsorbate C (which had bonds to 2 C and 1 O) to surface Cu": {"ang": [2.09, 2.27], "bond_index_ICOBI": [0.25, 0.12]}, "adsorbate O (which had bonds to 1 C and 1 Pd) to surface Cu": {"ang": [2.06, 2.09, 2.35], "bond_index_ICOBI": [0.13, 0.12, 0.07]}, "adsorbate Pd (which had bonds to 4 O) to surface Cu": {"ang": [2.8], "bond_index_ICOBI": [0.09]}, "adsorbate C (which had bonds to 2 C and 1 H) to surface Cu": {"ang": [2.31], "bond_index_ICOBI": [0.12]}}, "height_of_its_lowest_O_over_the_outermost_Cu_ang": 1.73, "its_most_changed_bonds_free_and_adsorbed_ang": {"C–O": [[1.262, 1.376], [1.262, 1.335], [1.262, 1.258], [1.262, 1.263]], "Pd–O": [[1.98, 2.068], [1.98, 2.043], [1.98, 2.04], [1.98, 2.027]], "C–C": [[1.392, 1.445], [1.537, 1.516], [1.537, 1.517], [1.392, 1.398]]}, "largest_move_in_the_slab_but_for_H_ang": {"Cu": 0.16}, "shortest_distance_to_its_periodic_images_ang": 3.84}, "parts_of_the_energy_eV": {"straining_the_slab": 0.21, "straining_the_adsorbate": 2.15, "between_its_periodic_images_without_the_slab": -0.03, "joining_the_two_in_those_shapes": -4.41}, "rVV10's_term_within_the_whole_eV": -1.42, "bader_charges_e": {"net_on_the_adsorbate's_atoms": -1.27, "at_its_closest_bonds_before_and_after": {"adsorbate Pd (which had bonds to 4 O)": [1.02, 0.86], "adsorbate C (which had bonds to 2 C and 1 O)": [0.85, 0.47], "adsorbate C (which had bonds to 2 C and 1 H)": [0.0, -0.1], "adsorbate O (which had bonds to 1 C and 1 Pd)": [-1.09, -1.09]}}, "dipole_of_the_free_adsorbate_debye": 0.01, "work_function_clean_and_covered_eV": [4.94, 5.02], "d_band_centre_of_the_clean_site_from_the_fermi_level_eV": {"Cu": -2.6}, "other_relaxed_structures": [{"binding": "Its Pd is near enough to the surface's Cu for a long or partial bond.", "closest_bonds": ["adsorbate Pd (which had bonds to 4 O) to surface Cu, 3.14 Å"], "energy_from_the_same_zero_eV": -1.71}], "structure": {"about": "In Å, from the slab's nearest atom, with z along the outward normal.", "cell_ang": [[13.081, 0.0, 0.0], [-6.541, 11.329, 0.0], [0.0, 0.0, 30.0]], "adsorbate": ["Pd 0.96 -0.64 2.56", "F -2.15 0.44 4.35", "C -2.68 0.73 3.14", "F -3.43 1.84 3.29", "F -3.50 -0.29 2.83", "C -1.59 0.94 2.10", "O -0.93 -0.24 1.82", "C -0.82 2.14 2.31", "C 0.57 2.26 2.35", "C 1.14 3.42 3.15", "F 1.31 3.05 4.43", "F 2.35 3.80 2.70", "F 0.35 4.50 3.13", "O 1.46 1.29 2.13", "H -1.38 2.99 2.70", "F 4.92 -2.01 5.13", "C 4.80 -2.15 3.80", "F 5.37 -3.31 3.45", "F 5.48 -1.16 3.22", "C 3.31 -2.10 3.41", "O 2.89 -0.94 3.15", "C 2.60 -3.30 3.47", "C 1.22 -3.42 3.32", "C 0.59 -4.77 3.67", "F 1.41 -5.80 3.42", "F -0.55 -4.98 3.00", "F 0.30 -4.79 4.98", "O 0.38 -2.54 2.98", "H 3.15 -4.20 3.73"], "nearest_atoms_of_the_slab": ["Cu 0.00 0.00 0.00", "Cu -2.28 1.39 0.18", "Cu 2.18 1.33 0.17", "Cu -0.05 2.70 0.21", "Cu -2.22 -1.22 0.13", "Cu 2.17 3.90 0.07", "Cu 2.17 -1.22 0.10", "Cu -4.42 0.08 0.09", "Cu -2.25 3.92 0.07", "Cu -0.01 -2.52 0.07", "Cu -0.03 -4.98 0.08", "Cu -0.03 5.18 0.08", "Cu 6.51 -1.18 0.09", "Cu 2.17 -3.72 0.10", "Cu 2.13 -6.21 0.10", "Cu -4.43 2.61 0.10", "Cu 4.35 2.60 0.08", "Cu 4.34 -2.45 0.08", "Cu 4.35 0.07 0.10", "Cu 4.33 5.12 0.08", "Cu 6.51 -3.68 0.10", "Cu -2.22 -3.72 0.09", "Cu -4.40 -2.44 0.09", "Cu 2.15 6.40 0.09", "Cu 4.33 -4.94 0.10", "Cu -0.04 -7.48 0.09"]}}, "as_the_other_functionals_relaxed_it": {"rev-vdW-DF2": {"lattice_longer_by_percent": 1.3, "binding": "3 of its C are each bonded to 1 Cu of the surface; 2 of its O are each bonded to 1 Cu of the surface; its Pd is bonded to 1 Cu of the surface.", "bond_from_its_C_to_Cu_ang": 2.13}, "vdW-DF2": {"lattice_longer_by_percent": 5.4, "binding": "Its Pd is bonded to 1 Cu of the surface; 2 of its O are each bonded to 1 Cu of the surface.", "bond_from_its_Pd_to_Cu_ang": 2.7}}, "orbital_levels_from_the_vacuum_eV": {"about": "An empty level within 1.2 eV of the vacuum is left out.", "r²SCAN+rVV10": {"free_adsorbate": {"highest_filled": -6.81, "lowest_empty": -4.03}}}, "runs_below": "They are those on the slab with its adsorbate, and any that ran out of memory. The references' had like inputs, and are left out with their warnings. The first steps were stopped after six on purpose, which the DFT code can call a failure.", "run_times": ["run in the DFT code that needed more memory, 6 runs: 32 to 103 s each on 8 vCPUs (AMD EPYC, Intel Xeon).", "relaxations with a learned potential, and not DFT (137 atoms): 52 s on one shared H100.", "search for poses with the learned potential PET-MAD-S 1.6.0 and D3 (137 atoms): 3,235 s on 16 vCPUs (AMD EPYC).", "r²SCAN+rVV10 first steps from several poses in the DFT code, 3 runs (137 atoms): 2,279 to 3,621 s each on 8 vCPUs (AMD EPYC).", "r²SCAN+rVV10 relaxation, 4 runs (137 atoms): 271 to 2,542 s each on 8 vCPUs (AMD EPYC).", "r²SCAN+rVV10 single point, 2 runs (137 atoms): 399 to 1,036 s each on 32 vCPUs (AMD EPYC).", "rev-vdW-DF2 relaxation (137 atoms): 1,135 s on 8 vCPUs (Intel Xeon).", "rev-vdW-DF2 single point (137 atoms): 106 s on 32 vCPUs (AMD EPYC).", "vdW-DF2 relaxation (137 atoms): 1,517 s on 16 vCPUs (AMD EPYC).", "vdW-DF2 single point (137 atoms): 99 s on 32 vCPUs (AMD EPYC)."]}